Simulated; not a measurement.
{"formula": "YSn3Se6", "space_group": "P2_1/m", "property": "relaxed structure and formation energy", "method": {"name": "r²SCAN+rVV10", "program": "dft"}, "notes": ["The values with spin–orbit coupling rest on a further run, with no atom moved. All the others leave it out.", "The hull is built from a list of measured and predicted phases of these elements, in the same method. Most of those were relaxed by a learned potential and then loosely by DFT, which in a few left the potential's cell as it was.", "In our tests the cohesive energies of 22 transition metals missed by 0.4 eV per atom on average, and a compound carries its elements' errors in proportion.", "The states at the Fermi level are averaged over about 0.1 eV.", "A label such as Sn1 counts that element's sites, in the structure's order.", "The formation energy is relative to hcp Y (ferromagnetic in r²SCAN+rVV10, unlike the real metal; the moments lower that metal by about 40 meV per Y atom), grey Sn and trigonal Se.", "Our list of phases has no other structure of this formula, so none was compared."], "caution": "Some of these results are doubtful; see the notes after them.", "values": {"formation_energy_eV_per_atom": -0.821, "energy_above_hull_meV_per_atom": 70, "cohesive_energy_eV_per_atom": 3.92, "band_gap_eV": 0.0, "states_at_fermi_level_per_eV_per_atom": 0.28, "unenhanced_sommerfeld_coefficient_mJ_per_K2_per_mol_of_atoms": 0.65, "density_g_per_cm3": 5.87, "volume_Å3_per_atom": 26.0, "magnetic_order": "none", "formation_energy_with_spin_orbit_eV_per_atom": -0.816, "band_gap_with_spin_orbit_eV": 0.0, "states_at_fermi_level_with_spin_orbit_per_eV_per_atom": 0.28, "dimensions_of_bonding": 3, "is_polar": false, "nearest_neighbours_Å": {"Sn–Se": 2.65, "Y–Se": 2.93}, "neighbours": {"Y": "8 Se at 2.93 to 3.12 Å", "Sn1": "6 Se (3 at 2.71 to 2.77 and 3 at 3.21 to 3.34 Å)", "Sn2": "6 Se (2 at 2.65, 2 at 2.67 and 2 at 3.09 Å)", "Sn3": "6 Se at 2.67 to 2.93 Å [SnSe₆ octahedron, angles 76 to 103°]", "Se1": "3 Sn (1 at 2.71 and 2 at 2.76 Å)", "Se2": "3 Sn (2 at 2.67 and 1 at 2.93 Å) and 1 Y at 3.12 Å", "Se3": "4 Sn (1 at 2.65, 2 at 2.77 and 1 at 3.34 Å)", "Se4": "3 Sn (1 at 2.65 and 2 at 3.09 Å) and 2 Y at 3.03 Å", "Se5": "3 Sn (1 at 2.67 and 2 at 3.21 Å) and 2 Y at 2.93 Å", "Se6": "2 Sn at 2.90 Å and 3 Y (2 at 2.96 and 1 at 3.01 Å)"}, "shortest_distances_of_other_pairs_Å": {"Sn–Sn": 3.86, "Y–Y": 3.98}, "lowest_mixture_of_other_formulas": [{"formula": "SnSe2", "space_group": "P-3m1", "share_of_atoms": 0.45, "formation_energy_eV_per_atom": -0.443, "structure_is_from": "the Materials Project"}, {"formula": "SnSe", "space_group": "Pnma", "share_of_atoms": 0.3, "formation_energy_eV_per_atom": -0.478, "structure_is_from": "the Materials Project"}, {"formula": "Y2Se3", "space_group": "Fddd", "share_of_atoms": 0.25, "formation_energy_eV_per_atom": -2.192, "structure_is_from": "the Materials Project"}], "energy_above_that_mixture_meV_per_atom": 70}, "structure": {"cell": {"a": 11.86, "b": 3.981, "c": 11.993, "beta": 113.32}, "sites": [["Y", "2e", 0.2071, 0.25, 0.0549], ["Sn", "2e", 0.3528, 0.25, 0.4757], ["Sn", "2e", 0.6216, 0.25, 0.161], ["Sn", "2e", 0.9494, 0.25, 0.7105], ["Se", "2e", 0.1193, 0.25, 0.4634], ["Se", "2e", 0.2175, 0.25, 0.7987], ["Se", "2e", 0.5588, 0.25, 0.3503], ["Se", "2e", 0.5951, 0.25, 0.9309], ["Se", "2e", 0.7446, 0.25, 0.7523], ["Se", "2e", 0.9732, 0.25, 0.0975]], "relaxed_in": "r²SCAN+rVV10", "before_relaxation": {"source": "a calculated one from the Alexandria database", "space_group": "P2_1/m", "cell": {"a": 11.753, "b": 4.05, "c": 12.472, "beta": 112}, "sites": [["Y", "2e", 0.2082, 0.25, 0.0479], ["Sn", "2e", 0.3426, 0.25, 0.4506], ["Sn", "2e", 0.6135, 0.25, 0.1661], ["Sn", "2e", 0.9598, 0.25, 0.7263], ["Se", "2e", 0.0934, 0.25, 0.4332], ["Se", "2e", 0.2138, 0.25, 0.8048], ["Se", "2e", 0.5846, 0.25, 0.3867], ["Se", "2e", 0.6016, 0.25, 0.9372], ["Se", "2e", 0.7493, 0.25, 0.7652], ["Se", "2e", 0.9766, 0.25, 0.0928]]}}, "notes_on_the_results": {"notes": ["DFT reaches this structure both by itself and after a learned potential has taken the relaxation's first steps. No distortion of lower symmetry was looked for, except any that an order of spins or orbitals brings, so the crystal may be unstable against one.", "The crystal's relaxation moved far from the starting structure.", "Through its 8 Se, Y shares faces with 2 Y and 1 Sn, edges with 2 Y and 6 Sn, and corners with 6 Sn. Through its 6 Se, Sn1 shares edges with 1 Y and 6 Sn, and corners with 2 Y and 3 Sn (Sn–Se–Sn 120 to 153°). Through its 6 Se, Sn2 shares edges with 3 Y and 4 Sn, and corners with 2 Y and 5 Sn (Sn–Se–Sn 120 to 153°). Through its 6 Se, Sn3 shares a face with 1 Y, edges with 2 Y and 4 Sn, and corners with 2 Y and 2 Sn (Sn–Se–Sn 132°).", "The strongest bonds, judged by their lengths, form a three-dimensional network, which would be layers without the Sn–Se bonds of 3.09 Å or more.", "No lower state came from starting with parallel spins.", "Its electrons could fill whole bands, but these overlap the next by at least 0.75 eV."], "on_the_method": {"known_error": "On compounds with a large volume per atom in our tests, it missed measured formation enthalpies by 0.06 eV per atom and volumes by 1.7% on average. Its competing phases and elements may have used any of our builds. Put on one zero, their energies agreed within 0.13 meV per atom in nine of ten, but about one magnetic run in fifty ended in another state."}}, "run_times": {"relaxation_and_ground_state": ["The learned potential PET-MAD, first guess at the structure, which DFT may not use (20 atoms): 12 s on 4 vCPUs (Intel Xeon).", "r²SCAN+rVV10 single point, 5 runs (20 atoms): from 7 s (18 k-points, spin-polarised) to 25 s (70 k-points, spin-polarised, light settings) on 16 vCPUs, summing to 72 s.", "r²SCAN+rVV10 relaxation, 5 runs (20 atoms): from 27 s (36 k-points, 5 steps) to 1.9 min (84 k-points, 13 steps) on 16 vCPUs, summing to 4.9 min.", "r²SCAN+rVV10 single point with band energies (20 atoms, 90 k-points, bands at 156 k-points): 81 s on 16 vCPUs (Intel Xeon).", "r²SCAN+rVV10 single point with density of states (20 atoms, 48 k-points, 384-point k-mesh for the density of states): 40 s on 16 vCPUs (Intel Xeon).", "r²SCAN+rVV10+SOC single point with density of states (20 atoms, 48 k-points, 384-point k-mesh for the density of states): 1.9 min on 16 vCPUs (Intel Xeon).", "Together these used 2.7 vCPU-hours."]}}